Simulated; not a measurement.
{"property": "migration barrier of a dopant or an impurity", "host": "SiC", "host_structure": "4H", "guest": "P", "defect": "interstitial P", "charge": 3, "unpaired_electrons": 0, "choice_of_charge": "A rough first look in r²SCAN tried the charges +3, +1, 0 and −1. This one was taken as the lowest of those over part of the gap. It needn't be the stable one at a given Fermi level.", "definition": "The highest point of the lowest path that was found on which the guest can travel without end in at least one direction, counted from the defect's lowest form (a form is a relaxed local minimum), at a fixed charge and spin. As for diffusion in equilibrium, the path needn't pass through that form, though a guest that starts there has to get out of it first. The guest may take a host atom's site while that atom stays beside it (within 3.3 Å for the lowest form, unless the path has a lower one, and about 4.7 Å on the way, or 0.3 Å more in the larger cell). It leaves out the energy to form the defect, and any trapping at others.", "method": "Plane-wave PAW DFT in our DFT code, on the host's r²SCAN lattice, with the supercell fixed and all atoms free. Forms were relaxed from many starts and joined by climbing-image elastic bands, in r²SCAN at 420 eV, in 96 sites with one mean-value k-point. The search then went on from its low forms and hops in 400 sites with one mean-value k-point. In all it took 164 relaxations and 169 bands in r²SCAN. r²SCAN's barrier is from single points on the deciding structures, at 520 eV with 2×2×2 k-points. HSE06's adds to each of those the change from r²SCAN to HSE06 in the 96-site cell, where both relaxed the forms and the bands. HSE06 had no search of its own. The barrier has no spin polarisation. Single points at 420 eV, with the searches' k-points, then tested the lowest form and the highest saddle against r²SCAN's triplet and, if that lay under 2.5 eV above, against a start with opposite spins. Warnings about magnetism can come from those. A charged cell has a uniform background, and no correction, which would nearly cancel in a barrier. There is no zero-point, thermal, spin–orbit or added dispersion term.", "known_errors": "Against measured barriers of interstitials, r²SCAN missed 13 in covalent semiconductors, mostly silicon, by 0.11 eV on average (at worst 0.75 too low); 5 of H, Li and He in TiO₂, SnO₂ and In₂O₃ by 0.42 eV on average (at worst 1.15 too low); and 10 loosely measured ones, most in nitrides, by 0.43 eV on average (at worst 1.15 too low). HSE06 did about as well. None was of a halogen or in HfO₂, ZrO₂ or Al₂O₃, and a measured barrier can include trapping or be along a harder direction. The search can miss a lower form or path. A second one, with other random starts and twice the effort, moved 3 of 97 barriers by over 0.1 eV. VASP, on the same structures, came within 0.02 eV of 18 r²SCAN barriers of closed-shell defects in hosts with a gap, on average, and 0.11 at worst.", "migration_barrier_eV": {"r2SCAN": 1.57, "HSE06": 1.45}, "r2SCAN_barrier_is_for_travel": "within the (0 0 1) plane", "directions": {"about": "These are r²SCAN's as relaxed, and those by extent count from form A. Directions and planes are in the conventional cell, and stand for their equivalents, which together may span more dimensions than one path does. All but the lowest had a lighter search, and so are upper bounds.", "r2SCAN_barriers_by_extent_of_travel_eV": {"within the (0 0 1) plane": 1.52, "in all three dimensions": 2.17}, "if_it_never_rests_on_a_host_site": {"r2SCAN_barrier_eV": 1.39, "from_a_form_whose_r2SCAN_energy_is_eV": 0.13, "which_is": "P between the sites. Nearest to the guest are 3 C at 1.81 Å."}}, "path": {"about": "Structures and energies here are r²SCAN's as relaxed, before the final single points, and energies count from form A. A letter stands for all of a form's copies by symmetry, and a hop may be taken either way. Up to five of the lowest forms are listed, with those on the path. Other atoms than those named may lie well off their sites.", "forms": {"A": {"r2SCAN_energy_eV": 0.0, "is": "P on a site of C, with a displaced C atom 3.2 Å from it. Nearest to the guest are 4 Si at 2.15 to 2.17 Å."}, "B": {"r2SCAN_energy_eV": 0.08, "is": "P on a site of C, with a displaced C atom 3.3 Å from it. Nearest to the guest are 4 Si at 2.15 to 2.19 Å."}, "C": {"r2SCAN_energy_eV": 0.13, "is": "P between the sites. Nearest to the guest are 3 C at 1.81 Å."}, "D": {"r2SCAN_energy_eV": 0.28, "is": "P on a site of C, with a displaced C atom 3.1 Å from it. Nearest to the guest are 4 Si at 2.13 to 2.17 Å."}, "E": {"r2SCAN_energy_eV": 0.29, "is": "P on a site of C, with a displaced C atom 2.7 Å from it. Nearest to the guest are 4 Si at 2.12 to 2.17 Å."}, "F": {"r2SCAN_energy_eV": 0.57, "is": "P between the sites, with a displaced Si atom 2.2 Å from it. Nearest to the guest are 3 C at 1.73 to 1.92 Å."}}, "hops": [{"hop": 1, "between": ["F", "F"], "largest_moves": "P by 1.4 Å, Si by 1.3 Å and Si by 1.3 Å", "r2SCAN_energies_along_it_eV": [0.57, 1.12, 1.48, 1.52, 1.28, 1.03, 0.57], "is_the_highest": true}, {"hop": 2, "between": ["F", "F"], "largest_moves": "P by 1.7 Å", "r2SCAN_energies_along_it_eV": [0.57, 1.12, 1.36, 1.32, 1.11, 0.56]}], "a_sequence_of_hops_that_repeats": [1, 2], "at_the_highest_saddle": "Nearest to the guest are 3 C at 1.76 to 1.81 Å and 3 Si at 2.14 to 2.17 Å.", "r2SCAN_top_of_the_lowest_path_found_that_passes_through_A_as_relaxed_eV": 3.03}, "r2SCAN_as_relaxed_by_sites_in_the_supercell_eV": {"96": 1.45, "400": 1.52, "96, for the larger cell's form and saddle": 1.39}, "structures": {"about": "The cells are the host's r²SCAN ones. The atoms are those within 4.5 Å of the guest, in Å from it, as r²SCAN relaxed them. The saddle needn't lie beside the lowest form.", "space_group": "P6_3mc (186)", "conventional_cell_ang": [[3.078, 0.0, 0.0], [-1.539, 2.665, 0.0], [0.0, 0.0, 10.077]], "supercell_ang": [[15.388, 0.0, 0.0], [-7.694, 13.326, 0.0], [0.0, 0.0, 20.153]], "lowest_form": ["P 0.00 0.00 0.00", "Si -1.83 0.66 0.90", "Si 1.78 0.97 0.73", "Si 0.03 -0.04 -2.17", "Si 0.02 -2.05 0.72", "C -1.10 2.79 -0.33", "C 1.58 0.86 2.56", "C 3.14 -0.04 0.00", "C -1.54 0.86 -2.60", "C 1.59 0.87 -2.58", "C 1.67 2.67 -0.02", "C -1.54 -2.75 0.00", "C 1.57 -2.74 0.00", "C 0.01 -1.85 2.57", "C 0.02 -1.84 -2.57", "C -3.18 -0.11 0.00", "C -1.56 0.82 2.66", "C -2.05 2.42 0.41", "Si 0.03 1.74 3.18", "Si -3.08 -0.04 -1.92", "Si -1.52 -2.72 -1.91", "Si 3.12 -0.04 -1.91", "Si 1.61 2.64 -1.95", "Si 3.11 -1.82 0.64", "Si 1.57 -0.94 3.17", "Si 1.57 -2.71 -1.91", "Si -3.10 -1.89 0.64", "Si -1.54 -0.99 3.23", "Si 0.27 3.64 0.67", "Si -1.44 2.66 -2.20", "C 0.01 3.51 2.50", "C -3.05 -1.81 -2.52", "C -3.07 -1.83 2.53", "C 3.10 -1.81 -2.52", "C 3.10 -1.82 2.52", "C 0.10 3.55 -2.63"], "highest_saddle": ["P 0.00 0.00 0.00", "C -0.61 1.29 1.03", "C 0.89 0.44 -1.52", "C 0.87 -1.28 0.93", "Si -0.91 -0.62 1.83", "Si -0.88 1.43 -1.37", "Si 0.87 -1.62 -1.15", "Si -2.21 -1.36 -0.93", "C -2.31 -1.42 0.98", "C -2.34 0.40 -1.66", "C 2.41 1.31 0.96", "Si 0.92 2.24 1.65", "C -0.73 -2.33 -1.63", "Si 2.47 1.35 -0.93", "Si 2.46 -0.45 1.62", "Si -2.27 2.18 1.57", "C -0.71 3.17 -1.62", "Si 0.82 -3.19 1.57", "Si 0.83 0.39 -3.55", "C -0.72 -0.50 3.60", "C 2.45 -2.31 -1.61", "C -3.78 1.27 0.93", "C 0.84 3.97 0.94", "Si -3.84 1.30 -0.96", "Si 0.86 3.99 -0.94", "Si -3.84 -0.50 1.60", "C -0.72 -4.03 0.93", "C 2.38 3.09 -1.57", "C 0.85 2.19 3.51", "Si -2.29 -3.20 1.60", "C 3.93 0.40 -1.57", "C 2.38 -0.48 3.49", "Si -2.31 0.38 -3.55", "C 3.93 -1.37 0.94", "Si -0.72 -4.09 -0.96", "Si -0.73 -2.30 -3.52", "Si 3.95 -1.37 -0.94", "C -0.72 1.30 -4.07", "C 0.83 -1.39 -4.09", "Si -0.70 1.32 4.14", "Si 0.86 -1.38 4.14"]}, "warnings_in_any_run_including_those_set_aside": {"cutoff_below_recommended": "The cutoff of 420 eV is below the recommended 500 eV.", "neb_end_point": "The first end point is at least 0.912 eV higher than another geometry on the same side of the energy maximum, so the barrier from this end point is underestimated.", "barrier_in_doubt": "The path is highest at an end point, so it has no barrier, to the accuracy of force_tolerance.", "lost_moment": "An atom or the cell lost its initial magnetic moment."}, "run_times": ["a first look at one charge, with several r²SCAN relaxations side by side, in our DFT code (97 atoms): 148 s on 16 vCPUs (AMD EPYC).", "a stretch of the search, which is many r²SCAN relaxations and elastic bands, in our DFT code, 7 runs (97 to 401 atoms): 304 to 6,773 s each on 16 vCPUs (AMD EPYC).", "r²SCAN single point, in our DFT code, 2 runs (97 atoms): 14 to 20 s each on 16 vCPUs (AMD EPYC).", "r²SCAN single point, at the higher cutoff and on the finer mesh, in our DFT code, 7 runs (401 atoms): 308 to 463 s each on 16 vCPUs (AMD EPYC).", "relaxations in r²SCAN and then in HSE06, in our DFT code, 3 runs (97 atoms): 52 to 66 s each on 16 vCPUs (AMD EPYC).", "elastic bands in r²SCAN and then in HSE06, with their ends' relaxations, in our DFT code, 4 runs (97 atoms): 267 to 402 s each on 16 vCPUs (AMD EPYC).", "HSE06 single point, in our DFT code (97 atoms): 86 s on 16 vCPUs (AMD EPYC).", "r²SCAN single points that test a closed shell against spin-polarised states, in our DFT code (401 atoms): 642 s on 16 vCPUs (AMD EPYC).", "r²SCAN and HSE06 single points that test a closed shell against spin-polarised states, in our DFT code, 2 runs (97 atoms): 201 to 230 s each on 16 vCPUs (AMD EPYC)."]}